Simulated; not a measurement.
{"molecule": "Ru(Me-amd)", "what": "The cross section and rate for the ionisation of (N,N'-dimethylacetamidinato)ruthenium by electrons, with its polarisability, in the gas", "formula": "C4H9N2Ru", "ligands": {"Me-amd": "N,N'-dimethylacetamidinato"}, "about": "Each species is calculated as one molecule in vacuum, in its lowest form found. Molecules are chosen to fill series, and some have never been made.", "series": ["The ions of M(Me-amd), in the gas", "The ions of RuX, in the gas", "The ions of Ru(Me-amd)(CO)ₙ, in the gas"], "method": {"structure": "The lowest form found of the neutral, a quartet, from starts that the learned potential OrbMol-v2 proposed. It was relaxed in ωB97X-D3(BJ), in PySCF.", "cross_section": "The binary-encounter-Bethe (BEB) model of Kim and Rudd (Phys. Rev. A 50, 3954), a formula with no fitted constant, on the binding and kinetic energies of Hartree–Fock orbitals from PySCF 2.15.1. Those are in def2-TZVP. The level with the largest share (94%) of the orbital that ωB97X-D3(BJ)'s ion lacks is moved to ωB97M-V's vertical ionisation energy, as is any that lies above that, and the others keep Hartree–Fock's energies, which are often too deep. The rates depend strongly on those levels, so they're rougher than the peak. It's the total over all the ions that a collision gives, but leaves out excitation followed by autoionisation. Orbitals of like energies are listed together. Atoms beyond Ne have that basis uncontracted, and SBKJC core potentials, after Huo and Kim (Chem. Phys. Lett. 319, 576). Ionisation from those cores is left out.", "on_G₀W₀'s_levels": "The same sum, on ωB97X-D3(BJ)'s orbitals in that basis, with their binding energies from PySCF's G₀W₀ (density-fitted, by analytic continuation), and with no level moved. Each estimates a band of the photoelectron spectrum, without spin–orbit coupling, though beyond about 20 eV a real band often breaks up into satellites. Levels that DFT puts deeper than 40 eV only keep DFT's energies, and are marked so. A level's make-up is Löwdin's, in the free atoms' orbitals. Each spin has levels of its own, which only roughly stand for the ion's multiplets.", "dipole_and_polarisability": "ωB97M-V without its VV10 term, in PySCF, with all electrons in x2c-TZVPPall and diffuse functions. The polarisability is the electronic part alone, from the dipole in small static fields."}, "checks_against_measurements": ["On 1 measured peak cross section of a transition metal's compound, BEB on Hartree–Fock's levels is off by 0.30 Å² (2.0%), but that is too few to judge. BEB on G₀W₀'s levels is off by 9.7%.", "The rates, and the cross sections away from the peak, aren't checked.", "On 23 measured first photoelectron bands of transition metals' compounds (mostly closed shells), G₀W₀ is off by a mean of 0.25 eV (2.6%) and at most 0.7 eV, which passes the limit of 5% that was set beforehand. Their deeper levels aren't checked.", "On 16 measured polarisabilities (of hydrides, halides, three metallocenes and OsO4), ωB97M-V is off by a mean of 0.31 Å³ (3.6%), which passes the limit of 6% that was set beforehand, as do its trends. It had no case like this one, so this counts as unchecked."], "doubts": ["Some of these results are doubtful; see the notes after them."], "vertical_ionisation_energy_eV": {"ωB97M-V": 6.29, "PBE0-D3(BJ)": 6.23, "r²SCAN-D4": 6.17, "B2GP-PLYP-D3(BJ)": 6.34, "CCSD(T)": 6.3}, "Hartree–Fock_orbitals_[binding_eV,kinetic_eV,electrons]": [[7.7, 45.4, 2], [7.7, 57.2, 1], [8.1, 62.9, 1, "moved to the ionisation energy"], [8.3, 66.1, 1], [9.2, 56.1, 1], [10.1, 68.5, 1], [10.5, 59.4, 1], [10.8, 47.4, 1], [11.3, 52.7, 1], [11.5, 43.7, 1], [11.5, 66.5, 1], [11.8, 33.5, 1], [12.6, 43.5, 1], [13.1, 44.7, 1], [13.9, 38.3, 1], [14.2, 43.5, 1], [14.4, 32.4, 2], [14.8, 28.1, 4], [15.2, 26.4, 2], [16.4, 25.7, 2], [17.1, 36.1, 2], [17.2, 31.8, 2], [18.6, 41.9, 2], [23.3, 41.5, 2], [25.3, 37.7, 2], [26.6, 38.4, 2], [30.4, 49.6, 2], [33.4, 48.9, 2], [54.6, 60.1, 3], [60.8, 59.6, 3], [82.5, 37.2, 1], [87.5, 36.8, 1], [305.9, 436.0, 8], [421.6, 601.9, 4]], "BEB_cross_section_Å²": {"8 eV": 0.284, "10 eV": 1.23, "12 eV": 2.43, "15 eV": 4.64, "20 eV": 9.07, "30 eV": 15.3, "50 eV": 20.4, "70 eV": 21.5, "100 eV": 21.0, "200 eV": 16.8, "500 eV": 9.96, "1000 eV": 6.06}, "its_peak": {"eV": 74, "Å²": 21.5}, "BEB_rate_coefficient_for_Maxwellian_electrons_m³_per_s": {"kT = 2 eV": {"value": 1.5e-15, "with_the_methods'_highest_and_lowest_ionisation_energies": [1.5e-15, 1.5e-15]}, "kT = 3 eV": {"value": 7.8e-15, "with_the_methods'_highest_and_lowest_ionisation_energies": [7.7e-15, 7.9e-15]}, "kT = 5 eV": {"value": 3.8e-14, "with_the_methods'_highest_and_lowest_ionisation_energies": [3.8e-14, 3.8e-14]}, "kT = 10 eV": {"value": 1.6e-13, "with_the_methods'_highest_and_lowest_ionisation_energies": [1.6e-13, 1.7e-13]}}, "on_G₀W₀'s_levels": {"G₀W₀_levels_[binding_eV,kinetic_eV,electrons,make-up]": [[6.5, 56.0, 1, "79% Ru 4d"], [6.6, 64.4, 2, "77% Ru 4d"], [7.1, 53.0, 1, "74% N 2p"], [7.3, 45.3, 1, "82% N 2p"], [7.8, 58.1, 1, "74% Ru 4d"], [8.1, 67.0, 1, "98% Ru 4d"], [8.6, 65.8, 1, "84% Ru 4d"], [9.2, 61.9, 1, "85% Ru 4d"], [9.7, 47.7, 1, "51% N 2p, 20% C 2p"], [10.0, 49.3, 1, "44% N 2p, 20% C 2p"], [10.5, 45.2, 1, "52% N 2p"], [11.1, 34.3, 1, "41% C 2p, 36% N 2p"], [11.4, 36.7, 1, "36% C 2p, 29% N 2p"], [11.5, 46.5, 1, "32% Ru 4d, 31% N 2p"], [13.2, 38.6, 2, "50% C 2p, 23% N 2p"], [13.6, 35.3, 2, "52% C 2p, 30% H 1s"], [14.0, 28.8, 4, "58% C 2p, 33% H 1s"], [14.3, 27.0, 2, "55% C 2p, 32% H 1s"], [15.2, 26.2, 2, "56% C 2p, 20% H 1s"], [15.6, 36.1, 2, "52% C 2p, 24% N 2p"], [15.8, 32.0, 2, "50% C 2p, 24% N 2p"], [16.8, 42.8, 2, "38% C 2p"], [20.7, 43.0, 2, "30% C 2s, 30% H 1s"], [22.5, 38.7, 2, "40% C 2s, 26% H 1s"], [23.3, 39.6, 2, "50% C 2s, 26% H 1s"], [25.9, 50.3, 2, "42% N 2s, 25% C 2p"], [28.4, 49.7, 2, "40% N 2s, 34% C 2s"], [49.8, 60.3, 3, "100% Ru 4p", "DFT's"], [52.5, 60.2, 3, "100% Ru 4p", "DFT's"], [73.5, 37.4, 1, "99% Ru 4s", "DFT's"], [75.8, 37.3, 1, "99% Ru 4s", "DFT's"], [280.0, 435.5, 8, "99% C 1s", "DFT's"], [391.0, 601.4, 4, "100% N 1s", "DFT's"]], "BEB_cross_section_Å²": {"8 eV": 0.646, "10 eV": 2.15, "12 eV": 3.95, "15 eV": 6.88, "20 eV": 12.2, "30 eV": 19.1, "50 eV": 24.4, "70 eV": 25.3, "100 eV": 24.5, "200 eV": 19.3, "500 eV": 11.3, "1000 eV": 6.87}, "its_peak": {"eV": 70, "Å²": 25.3}, "BEB_rate_coefficient_for_Maxwellian_electrons_m³_per_s": {"kT = 2 eV": 2.4e-15, "kT = 3 eV": 1.2e-14, "kT = 5 eV": 5.3e-14, "kT = 10 eV": 2.1e-13}, "agreement": "Its first level, at 6.54 eV, is 3% above ωB97M-V's vertical ionisation energy without its spin–orbit shift. Its peak is 18% above that on Hartree–Fock's levels, and its rate at kT = 3 eV is 53% above theirs."}, "in_ωB97M-V": {"dipole_moment_D": 0.09, "mean_polarisability_Å³": 16.6}, "atoms_in_ωB97X-D3(BJ)_Å": "Ru 0.000 0.000 0.000; C -1.397 2.188 2.259; N -0.861 1.695 1.011; C -0.777 2.443 -0.084; C -1.220 3.882 -0.170; N -0.256 1.804 -1.129; C -0.086 2.453 -2.408; H -0.817 3.036 2.671; H -2.453 2.508 2.176; H -1.362 1.380 3.004; H -0.371 4.517 -0.467; H -1.993 3.990 -0.947; H -1.622 4.254 0.780; H 0.354 1.739 -3.117; H -1.044 2.800 -2.842; H 0.592 3.327 -2.358", "notes_on_the_results": {"doubts": ["The doublet of Ru(Me-amd) lies too close to its quartet to be sure of its spin.", "The lowest state of Ru(Me-amd)⁺ at the neutral's structure differs from the neutral's by more than one electron's orbital, so a spectrum's first strong band may be another's."]}, "run_times": ["ωB97X-D3(BJ) relaxations of a neutral species, with its vibrations, and its single points in four functionals and with spin–orbit coupling, and its ions at that structure, its Hartree–Fock orbitals and its dipole in small fields, in PySCF (16 atoms): 4,668 s on 8 vCPUs (AMD EPYC).", "ωB97X-D3(BJ) single points of a neutral and its cation, with the neutral's Hartree–Fock orbitals and G0W0 levels, in PySCF (16 atoms): 266 s on 8 vCPUs (Intel Xeon)."]}